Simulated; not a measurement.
{"step": "SiH2Cl2* → SiH2Cl* + Cl*", "face": "TaSi₂(10-12)", "about": "Part of a network of reactions for the thermal atomic layer deposition of TaSi2 on itself. The slab was cut from the crystal at rev-vdW-DF2's lattice (a = 4.800, c = 6.586 Å), and is 7.6 Å thick, with its lowest 52% of atoms held and Si outermost. In rev-vdW-DF2 it had the lowest surface energy of 24 endings of 6 low-index faces that aren't polar, each in its smallest cell, at chemical potentials midway between those of the film's equilibria with its two neighbouring solids. In rev-vdW-DF2's tests of this slab with Cl, CO and an adatom, a finer k-mesh than the energies' moved an energy of adsorption by up to 0.009 eV (0.6%), a wider cell (where the site was the same) by 0.01 eV (0.7%), and more held layers by 0.06 eV (3.8%), where the percentages are of those energies' mean size.", "method": "Plane-wave PAW DFT in our DFT code. rev-vdW-DF2 made the structures and vibrations, from starts that learned potentials proposed, and r²SCAN+rVV10, optB88-vdW and RPBE are single points on those structures. optB88-vdW is close kin to rev-vdW-DF2, so their agreement shows little, and RPBE has no dispersion, so it binds large fragments too weakly. A star marks what is adsorbed. Each fragment is alone in its cell on a clean face, where a film that grows is crowded and rough. Energies are electronic, with no zero-point energy unless they say so. The slab is Ta27Si60, with its lowest 45 atoms held, in a cell of 1.53 nm² by 25 Å, with a dipole correction. Its k-mesh is 2×2 shifted for structures and 3×3 shifted for energies, which are extrapolated from a Gaussian smearing of 0.2 eV. Each energy had a search for lower electronic states. rev-vdW-DF2's also tested for a magnet, and the other methods have spin only where it found one. Wavenumbers are with the slab held still, so by the reduced mass the stretch of a bond to one of its atoms is too low, by up to about half where that atom is much the lighter. Reactants and products are each at their lowest found, and apart, from runs that aren't among those timed here. For a metal complex that any cycle doses, a whole silane, H2, O2, O3 and N2O, that is only among the forms in which it lands from the gas. Free molecules and solids were relaxed in rev-vdW-DF2 too, in cells and meshes of their own, and each method has one cutoff for them and the slab. Atoms count as bonded within 1.22 times the sum of their covalent radii plus 0.1 Å, and hollows of different stacking aren't told apart.", "search": "The learned potential PET-MAD began 18 scans and 40 guesses with the bonds half made, and refined the lowest, which it also tried at 24 other places. Another learned potential climbed from 32 copies of the lowest tops. DFT tried 4 of the lowest paths, and a lower one may exist. Moves between sites and conformers are taken to be faster than the step. One calculator jumped between all these structures, which is the likely cause of any warning on its trajectory's energy.", "known_errors": ["Against 15 barriers of small molecules on Ru, Rh, Ir and NiAl, derived from measurements (three are those of functionals that match molecular beams, one of them RPBE), the mean absolute error was 0.41 eV (46% of the mean size) in rev-vdW-DF2, 0.50 (55%) in r²SCAN+rVV10, 0.35 (39%) in optB88-vdW and 0.16 (18%) in RPBE. On average rev-vdW-DF2 put the 7 from the gas 0.56 eV (77%) too low, the 5 splittings on the surface 0.29 eV (31%) too low and the 3 recombinations 0.28 eV (22%) too high. In rev-vdW-DF2, 29 differences between them of over 0.2 eV (0.87 on average) were 58% off, and 86% had the right sign. So rev-vdW-DF2 missed our pass mark (0.2 eV and 25%, with differences under 50% off and 85% right in sign). RPBE met it. Trends between faces are barely tested. No measured case had a halogen, a precursor or a large ligand, or was on Mo or a silicide.", "A random 162 steps were searched again on PET-MAD alone, about three times as hard and from another seed. In rev-vdW-DF2 its top was over 0.1 eV lower (about 14% of a typical barrier) in 24, and that much higher in 11. Only 10 of the lower ones were converged saddles that lead to the products, and those were at most 0.5 eV lower.", "As a test of the program alone, VASP made r²SCAN+rVV10 single points on the same structures for 1099 steps of smaller fragments without spin. Its barriers differed from our DFT code's by a mean 0.004 eV (0.6% of their mean size), and by at most 0.03."], "outcome": "The top is a saddle that was converged on DFT's forces, with a negative curvature along its mode. DFT relaxations from its two sides gave the structures before and after it. Those could stop at 0.05 eV/Å, so either may be a shelf and no true minimum.", "top_above_the_reactants_eV": {"rev-vdW-DF2": 0.25, "r²SCAN+rVV10": 0.23, "optB88-vdW": 0.29, "RPBE": 0.25, "range": "0.06 eV, 24% of their mean size (0.06 eV without RPBE)"}, "top_above_the_free_molecule_eV": {"rev-vdW-DF2": -0.63, "r²SCAN+rVV10": -0.68, "optB88-vdW": -0.44, "RPBE": 0.28, "range": "0.96 eV, 189% of their mean size (0.24 eV without RPBE)", "signs": "differ, but only by RPBE's"}, "reaction_energy_eV": {"rev-vdW-DF2": -0.64, "r²SCAN+rVV10": -0.75, "optB88-vdW": -0.57, "RPBE": -0.5, "range": "0.25 eV, 41% of their mean size (0.18 eV without RPBE)", "signs": "agree"}, "rates": {"about": "By transition-state theory, at kT/h over the highest in free energy of the top and the two sides, with no tunnelling, diffusion or count of equivalent paths. Where two fragments meet, a constant is per site, and is to be multiplied by both coverages. The adsorbate's atoms vibrate harmonically on a rigid slab, with imaginary modes and those under 50 cm⁻¹ raised to that, which understates the entropy of what is loosely bound.", "°C": [200, 300, 400], "forward": {"rev-vdW-DF2_zero_point_change_to_the_top_eV": -0.02, "rev-vdW-DF2_prefactor_over_the_top_at_300_°C_per_s": "2.7e+12", "log10_rate_constant_per_s": {"rev-vdW-DF2": [10.0, 10.4, 10.7], "r²SCAN+rVV10": [10.1, 10.6, 10.9], "optB88-vdW": [9.5, 10.0, 10.4], "RPBE": [10.0, 10.4, 10.7], "range": [0.6, 0.6, 0.5], "range_without_RPBE": [0.6, 0.6, 0.5]}}, "backward": {"rev-vdW-DF2_zero_point_change_to_the_top_eV": -0.02, "rev-vdW-DF2_prefactor_over_the_top_at_300_°C_per_s": "6.6e+12", "log10_rate_constant_per_s": {"rev-vdW-DF2": [3.5, 5.1, 6.3], "r²SCAN+rVV10": [2.5, 4.3, 5.6], "optB88-vdW": [3.8, 5.4, 6.5], "RPBE": [5.0, 6.4, 7.3], "range": [2.5, 2.1, 1.7], "range_without_RPBE": [1.3, 1.1, 0.9]}}, "from_the_gas": {"about": "Of an ideal gas that is trapped at every collision, and then either leaves or takes this step, on 15 sites a nm².", "collisions_per_site_and_s_at_10_Pa": [8000.0, 7300.0, 6700.0], "log10_chance_per_collision": {"rev-vdW-DF2": [0.0, 0.0, -0.2], "r²SCAN+rVV10": [0.0, 0.0, -0.1], "optB88-vdW": [-0.3, -0.7, -1.2], "RPBE": [-7.5, -6.9, -6.5], "range": [7.5, 6.9, 6.4], "range_without_RPBE": [0.3, 0.7, 1.1]}}}, "in_rev-vdW-DF2": {"apart": {"SiH2Cl2*": "Si to 1 Si and 2 Ta; H to 1 Ta (×2)", "Cl*": "Cl to 1 Si and 1 Ta", "SiH2Cl*": "Si to 2 Si and 2 Ta; H to 1 Ta (×2)"}, "along_the_path": {"before": {"eV_against_the_top_on_the_structures_mesh": -0.24, "parting_Si2–Cl5_Å": 2.11, "bonded": "Si to 1 Si and 2 Ta; H to 1 Ta (×2)"}, "top": {"eV_against_the_top_on_the_structures_mesh": 0.0, "parting_Si2–Cl5_Å": 2.61, "bonded": "Si to 1 Si and 2 Ta; H to 1 Ta (×2); Cl to 1 Si"}, "after": {"eV_against_the_top_on_the_structures_mesh": -0.69, "parting_Si2–Cl5_Å": 4.28, "bonded": "Si to 2 Si and 2 Ta; H to 1 Ta (×2); Cl to 1 Si and 1 Ta"}}, "at_the_top": {"bonds_to_the_slab_Å": {"Si2–Ta(s)": [2.56, 2.57], "Si2–Si(s)": [2.73], "H3–Ta(s)": [1.9], "H4–Ta(s)": [1.9], "Cl5–Si(s)": [2.24]}, "own_bonds_Å": {"Cl1–Si2": 2.06, "Si2–H3": 1.73, "Si2–H4": 1.71, "Si2–Cl5": 2.61}, "bader_charge_e": -1.0, "bader_charges_e": {"Cl1": -0.72, "Si2": 1.43, "H3": -0.5, "H4": -0.53, "Cl5": -0.68}, "work_function_eV": {"clean": 4.94, "with_it": 4.93}, "d_band_centre_of_the_bonded_atoms_when_clean_eV": 0.62, "largest_move_of_a_slab_atom_Å": 0.15, "wavenumbers_cm-1": "134i 73 82 88 144 208 224 255 556 602 621 888 1055 1467 1479", "structure_Å": "Cl1 0.00 0.00 2.85; Si2 0.97 0.27 1.06; H3 0.63 1.95 0.78; H4 2.23 -0.87 1.20; Cl5 2.96 1.51 2.22; Ta(s) 0.82 1.68 -1.09; Ta(s) 2.19 -1.16 -0.68; Si(s) 3.29 1.27 0.02"}}, "run_times": ["a search for a fragment's poses with the learned potential PET-MAD (92 atoms): 640 s on 16 vCPUs (AMD EPYC).", "a search for a step's saddles with the learned potential PET-MAD (92 atoms): 1,084 s on 16 vCPUs (AMD EPYC).", "rev-vdW-DF2 search for a saddle and its ends in our DFT code, with the learned potential PET-MAD choosing the steps, 2 runs (92 atoms): 714 to 4,042 s each on 16 vCPUs (AMD EPYC).", "rev-vdW-DF2 relaxation of a slab in our DFT code (87 atoms): 36 s on 16 vCPUs (AMD EPYC).", "rev-vdW-DF2 single point on a slab in our DFT code, with a search for lower electronic states, 3 runs (87 to 92 atoms): 24 to 435 s each on 16 vCPUs (AMD EPYC).", "r²SCAN+rVV10 single point on a slab in our DFT code, with a search for lower electronic states, 2 runs (87 to 92 atoms): 135 to 246 s each on 16 vCPUs (AMD EPYC).", "optB88-vdW single point on a slab in our DFT code, with a search for lower electronic states, 2 runs (87 to 92 atoms): 43 to 100 s each on 16 vCPUs (AMD EPYC).", "RPBE single point on a slab in our DFT code, with a search for lower electronic states, 2 runs (87 to 92 atoms): 48 to 69 s each on 16 vCPUs (AMD EPYC).", "searches for saddles and their ends with a learned potential, and not DFT (92 atoms): 25 s on one shared H100.", "rev-vdW-DF2 force constants of an adsorbate by finite differences in our DFT code (92 atoms): 739 s on 16 vCPUs (AMD EPYC)."]}